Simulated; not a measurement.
{"formula": "BaCeO3", "space_group": "R-3c", "property": "Seebeck coefficient against doping and temperature", "of": {"carriers": "holes"}, "method": {"name": "Boltzmann equation at a constant relaxation time, on r²SCAN's bands with spin–orbit coupling", "program": "The DFT code and BoltzTraP2 26.3.1", "known_error": "In our only tests with gaps over 1 eV in r²SCAN, on three oxides and TiCoSb, whose gaps reach 2.2 eV, it fell short of all 14 measured coefficients, typically by a third."}, "notes": ["BoltzTraP2 interpolated the bands from 91 k-points that symmetry leaves distinct, and misses further points near the edges by about 1 meV.", "Each mass is that of one parabolic band with as many holes and the same conductivity or Seebeck coefficient.", "The values without an axis are for grains of all orientations side by side.", "While one sign of carrier conducts, the coefficient depends on how the relaxation time changes with energy, and not on its length. The second set of values has scattering in proportion to the density of states, which in doped crystals missed measurements by more, nearly always falling short, and sometimes had the wrong sign.", "Doping only moves the Fermi level in the static crystal's bands, which is crude at 10²¹ per cm³. Phonon drag and polarons are left out, and whether the crystal can be so doped or so heated isn't calculated.", "The remaining notes are on the crystal's structure and ground state.", "The gap in r²SCAN is typically 20 to 30% too narrow, by our tests."], "values": {"net_doping_per_cm3": [1e+18, 1e+19, 1e+20, 1e+21], "seebeck_coefficient_microvolt_per_K": {"300 K": [531, 336, 170, 89], "600 K": [687, 490, 302, 159], "900 K": [777, 579, 384, 210]}, "seebeck_coefficient_with_scattering_by_density_of_states_microvolt_per_K": {"300 K": [446, 252, 86, 15], "600 K": [563, 366, 179, 48], "900 K": [646, 448, 254, 94]}, "seebeck_coefficient_by_axis_microvolt_per_K": {"a": {"300 K": [532, 338, 171, 89], "600 K": [687, 490, 303, 160], "900 K": [777, 579, 385, 210]}, "c": {"300 K": [528, 334, 168, 90], "600 K": [685, 488, 301, 158], "900 K": [776, 578, 383, 209]}}, "conductivity_over_relaxation_time_1e18_per_ohm_m_s": {"300 K": [0.02, 0.2, 1.8, 15], "600 K": [0.016, 0.16, 1.5, 13], "900 K": [0.013, 0.13, 1.3, 12]}, "conductivity_over_relaxation_time_by_axis_1e18_per_ohm_m_s": {"a": {"300 K": [0.02, 0.2, 1.8, 15], "600 K": [0.016, 0.16, 1.5, 13], "900 K": [0.013, 0.13, 1.3, 11]}, "c": {"300 K": [0.021, 0.21, 1.9, 15], "600 K": [0.016, 0.16, 1.6, 13], "900 K": [0.013, 0.13, 1.3, 12]}}, "fermi_level_below_the_valence_band_top_eV": {"300 K": [-0.09, -0.03, 0.05, 0.18], "600 K": [-0.26, -0.14, -0.01, 0.14], "900 K": [-0.47, -0.29, -0.11, 0.09]}, "conductivity_mass_in_electron_masses": {"300 K": [1.4, 1.4, 1.5, 1.9], "600 K": [1.8, 1.8, 1.8, 2.1], "900 K": [2.2, 2.2, 2.2, 2.4]}, "seebeck_mass_in_electron_masses": {"300 K": [1.3, 1.4, 1.6, 3.1], "600 K": [2.2, 2.3, 2.4, 3.3], "900 K": [3.0, 3.0, 3.1, 3.5]}, "highest_power_factor_over_relaxation_time_1e10_W_per_m_K2_s": {"300 K": 12, "600 K": 33, "900 K": 51}, "doping_at_that_power_factor_per_cm3": {"300 K": 1e+21, "600 K": 1e+21, "900 K": 1e+21}, "seebeck_coefficient_at_that_power_factor_microvolt_per_K": {"300 K": 89, "600 K": 159, "900 K": 210}, "with_a_coefficient_of_at_least_100_microvolt_per_K": {"highest_power_factor_over_relaxation_time_1e10_W_per_m_K2_s": {"300 K": 10}, "doping_at_that_power_factor_per_cm3": {"300 K": 7e+20}, "seebeck_coefficient_at_that_power_factor_microvolt_per_K": {"300 K": 100}}, "gap_of_these_bands_eV": 2.26}, "structure": {"cell": {"a": 6.273, "c": 15.116}, "sites": [["Ba", "6a", 0, 0, 0.25], ["Ce", "6b", 0, 0, 0], ["O", "18e", 0.4289, 0, 0.25]], "relaxed_in": "r²SCAN", "starting_structure": "a calculated one from the Materials Project"}, "ground_state": {"method": "r²SCAN", "program": "dft", "energy_above_hull_meV_per_atom": 0, "magnetic_order": "none"}, "notes_on_the_results": {"notes": ["The bands have a gap of 2.26 eV, against a gap of 2.52 eV without spin–orbit coupling. r²SCAN puts empty f bands too low and filled ones too high, so these results would be unreliable if the narrow f bands of Ce lay near a band edge, which this calculation doesn't tell.", "Within 0.3 eV of their top, the valence bands have maxima at Γ (one valley) and at Γ (one valley, 0.13 eV lower).", "The highest power factor is sought among the dopings of 10¹⁷ to 10²¹ per cm³ that give the coefficient the carriers' own sign, and leave the Fermi level within 0.5 eV of the gap. At 300, 600 and 900 K it is still rising at one of those limits. At 300 K its coefficient is under 100 μV/K in size, so the carriers' own conduction of heat would leave a poor thermoelectric."]}, "run_times": {"this_property": ["r²SCAN+SOC single point with band energies, 2 runs (10 atoms, 4×4×4 k-mesh): 31 s (bands at 32 k-points) and 1.9 min (bands at 83 k-points) on 4 vCPUs.", "BoltzTraP2, band interpolation and Boltzmann transport (10 atoms, 22 bands, 91 irreducible k-points): 9 s on 4 vCPUs (Intel Xeon).", "BoltzTraP2, band interpolation and search for valleys (10 atoms, 22 bands, 91 irreducible k-points): 2 s on 4 vCPUs (AMD EPYC).", "Together these used 11 vCPU-minutes."]}}